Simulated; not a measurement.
{"formula": "KNd2CuS4", "space_group": "Cmcm", "property": "band gap under pressure", "method": {"name": "r²SCAN, from cells of slightly less and more volume with the shape and atoms relaxed, at 0 K", "program": "our DFT code", "known_error": "In our tests of r²SCAN on nine mostly stiff crystals without moments, the gap's dE/d ln V was on average 1.0 eV from the measured one and its dE/dP 7 meV per GPa, though a soft crystal's error per GPa can be many times that; none of those tests used our PAW files with 4f in the core."}, "notes": ["With 4f held in the core, the band edges are those of the other electrons, and the real crystal may have a 4f level between them.", "The remaining notes are on the crystal's structure and ground state.", "Nd is calculated as trivalent, with its 4f electrons held in the core, so their moment and levels are left out. Its PAW file is pslibrary's, regenerated with an added f projector that was set by agreement with VASP.", "r²SCAN puts Cu's and Ag's filled d levels too high, so such a compound's gap is typically 0.6 to 1.1 eV too narrow, and can close."], "structure": {"cell": {"a": 4.067, "b": 13.876, "c": 14.003}, "sites": [["K", "4c", 0, 0.1068, 0.25], ["Nd", "8f", 0, 0.3652, 0.0622], ["Cu", "4c", 0, 0.8371, 0.25], ["S", "4a", 0, 0, 0], ["S", "4c", 0, 0.4294, 0.25], ["S", "8f", 0, 0.2634, 0.6159]], "relaxed_in": "r²SCAN", "starting_structure": "a measured one from the Crystallography Open Database"}, "values": {"gap_slope_with_pressure_meV_per_GPa": -38.5, "gap_slope_with_log_volume_eV": 2.0, "least_direct_gap_slope_with_log_volume_eV": 1.65, "hydrostatic_bulk_modulus_GPa": 52.0}, "ground_state": {"method": "r²SCAN", "program": "our DFT code", "energy_above_hull_meV_per_atom": 0, "band_gap_eV": 1.06, "magnetic_order_without_4f_moments": "none"}, "notes_on_the_results": {"notes": ["With 2% less and more volume (steps of 0.02 in ln V), and the shape and atoms relaxed, the pressure changes by +1.09 and −0.99 GPa, which is a bulk modulus of 52.0 GPa. Each 1% of volume changes a by 0.29%, b by 0.41% and c by 0.30%.", "The r²SCAN gap changes by −39 meV when squeezed and by +41 meV when stretched, so dE/d ln V is 2.00 eV and dE/dP is −38.5 meV per GPa.", "The least direct gap changes by −32 meV when squeezed and by +34 meV when stretched, so its dE/d ln V is 1.65 eV and its dE/dP is −31.6 meV per GPa."]}, "run_times": {"this_property": ["Our DFT code, r²SCAN relaxation in a fixed cell, 6 runs (16 atoms, 96 k-points): from 16 s (2 steps) to 31 s (5 steps) on 16 vCPUs (AMD EPYC), summing to 2.4 min.", "Our DFT code, r²SCAN single point with band energies, 2 runs (16 atoms, 24 k-points): 24 s (bands at 31 k-points) and 25 s (bands at 32 k-points) on 4 vCPUs (AMD EPYC).", "Our DFT code, r²SCAN single point with band energies (16 atoms, 24 k-points, bands at 32 k-points): 10 s on 16 vCPUs (AMD EPYC).", "Together these used 45 vCPU-minutes."]}}